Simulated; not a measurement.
{"formula": "Tl3MnSn2Te6", "space_group": "C2/m", "property": "orbital make-up of the electronic states", "method": {"name": "r²SCAN+rVV10, with Löwdin's projections of the states", "program": "our DFT code", "known_error": "In our tests on 61 crystals, our DFT code and VASP agreed within 0.05 eV on a centre and 1 point on a share nine times in ten, but another choice of orbitals often changes a share by 10 to 60% of itself, and typically moves a centre by 0.1 eV, or by 0.3 for an early metal's d and 0.7 for a metal's p."}, "notes": ["Our DFT code projects the states on free atoms' orbitals, made orthogonal by Löwdin's method, and our own script averages over energy, so counts and shares are approximate.", "A shell's centre is the mean energy of the middle 80% of its filled states, over all its element's atoms, and its marks are the means around their 10% and 90% points. Its count includes its share of the bonds, so a formally empty shell has one too.", "Energies are from the Fermi level, and states are counted down to −12 eV, or −17 for Tl 6s, Tl 6p, Sn 5s, Sn 5p, Te 5s and Te 5p. A shell may have gaps between its marks, so its centre is a mean and needn't be a level. Weight in a distant band can pull a mark far out, and the centre too.", "Densities of states are of both spins, and are converged to about 5%, except beside narrow peaks and in dips. Those at the Fermi level are averaged over about 0.1 eV, so beside a steep edge they take in its tail.", "The rest of the states lies in shells that aren't named, such as most elements' outer s, or in no orbital, as between the atoms. Most metals' empty p shells aren't projected on, so their neighbours' counts and shares take in part of that weight.", "These states are calculated without spin–orbit coupling, which would split Sn 5p, Te 5p and Tl 6p.", "The remaining notes are on the crystal's structure and ground state.", "r²SCAN+rVV10 can give a metal moments that are too large, or that the real one lacks, and can choose the wrong order."], "values": {"filled_shells": {"Tl 6s": {"electrons_per_atom": 1.8, "centre_eV": -5.14, "lower_mark_eV": -7.1, "upper_mark_eV": -1.1}, "Tl 6p": {"electrons_per_atom": 1.3, "centre_eV": null, "lower_mark_eV": null, "upper_mark_eV": -0.8}, "Mn 3d": {"electrons_per_atom": 5.4, "centre_eV": -3.37, "lower_mark_eV": -4.0, "upper_mark_eV": -1.5}, "Sn 5s": {"electrons_per_atom": 1.7, "centre_eV": -6.74, "lower_mark_eV": -10.5, "upper_mark_eV": -1.2}, "Sn 5p": {"electrons_per_atom": 2.1, "centre_eV": null, "lower_mark_eV": null, "upper_mark_eV": -1.6}, "Te 5s": {"electrons_per_atom": 1.8, "centre_eV": -11.17, "lower_mark_eV": -12.2, "upper_mark_eV": -7.4}, "Te 5p": {"electrons_per_atom": 4.3, "centre_eV": -2.6, "lower_mark_eV": -5.7, "upper_mark_eV": -0.7}}, "states_at_the_fermi_level_per_eV_per_atom": 0.51, "mean_states_per_eV_per_atom_in_ranges_from_the_fermi_level": {"−1.5 to 0 eV": 0.56, "−0.3 to 0 eV": 0.49, "0 to 0.3 eV": 0.49, "0 to 1.5 eV": 0.17}, "shares_at_the_fermi_level_percent": {"Te 5p": 56, "Sn 5s": 14, "Tl 6p": 9, "Tl 6s": 8, "Mn 3d": 7, "Sn 5p": 2, "Te 5s": 1, "the rest": 3}, "states_at_the_fermi_level_per_eV_per_atom_of_its_element": {"Tl 6s": 0.16, "Tl 6p": 0.18, "Mn 3d": 0.41, "Sn 5s": 0.44, "Sn 5p": 0.066, "Te 5s": 0.013, "Te 5p": 0.57}}, "structure": {"cell": {"a": 7.495, "b": 12.936, "c": 8.036, "beta": 108.09}, "sites": [["Tl", "2a", 0, 0, 0], ["Tl", "4g", 0, 0.3233, 0], ["Mn", "2d", 0, 0.5, 0.5], ["Sn", "4h", 0, 0.1643, 0.5], ["Te", "4i", 0.2564, 0, 0.7199], ["Te", "8j", 0.2286, 0.3417, 0.7132]], "relaxed_in": "r²SCAN+rVV10", "starting_structure": "a calculated one from the Alexandria database"}, "ground_state": {"method": "r²SCAN+rVV10", "program": "our DFT code", "energy_above_hull_meV_per_atom": 28, "magnetic_order": "ferromagnetic"}, "notes_on_the_results": {"notes": ["Part of Tl 6p lies far down, among the s bands, which pull its lower mark down to −11.5 eV, and can pull its centre too, which comes out at −4.29 eV, so neither is given as a value.", "Part of Sn 5p lies far down, among the s bands, which pull its lower mark down to −11.3 eV, and can pull its centre too, which comes out at −4.14 eV, so neither is given as a value.", "Within 1.5 eV of the Fermi level the density of states, per eV and atom and averaged over about 0.1 eV, is highest (0.79) at −1.25 eV. Unaveraged, it is under 0.002, as in a gap or a very light band, from about +0.78 to +1.38 eV."]}, "run_times": {"this_property": ["Our DFT code, r²SCAN+rVV10 single point with density of states (12 atoms, 180 k-points, 1,089-point k-mesh for the density of states, spin-polarised): 3.2 min on 16 vCPUs (Intel Xeon)."]}}